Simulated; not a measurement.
{"formula": "Ba2P2O7", "space_group": "P1", "property": "band gap under pressure", "method": {"name": "r²SCAN, from cells of slightly less and more volume with the shape and atoms relaxed, at 0 K", "program": "dft", "known_error": "In our tests of r²SCAN on nine mostly stiff crystals without moments, the gap's dE/d ln V was on average 1.0 eV from the measured one and its dE/dP 7 meV per GPa, though a soft crystal's error per GPa can be many times that."}, "notes": ["The remaining notes are on the crystal's structure and ground state.", "The gap in r²SCAN is typically 20 to 30% too narrow, by our tests."], "caution": "Some of these results are doubtful; see the notes after them.", "structure": {"cell": {"a": 4.7, "b": 5.655, "c": 6.744, "alpha": 107.01, "beta": 101.47, "gamma": 88.69}, "sites": [["Ba", "1a", 0, 0, 0], ["Ba", "1a", 0.3112, 0.5883, 0.4224], ["P", "1a", 0.5888, 0.4824, 0.9283], ["P", "1a", 0.7268, 0.1093, 0.4977], ["O", "1a", 0.4238, 0.0293, 0.3662], ["O", "1a", 0.4167, 0.3156, 0.0035], ["O", "1a", 0.4263, 0.6891, 0.8565], ["O", "1a", 0.6922, 0.3106, 0.719], ["O", "1a", 0.8785, 0.8964, 0.5662], ["O", "1a", 0.8897, 0.2551, 0.3979], ["O", "1a", 0.8712, 0.5797, 0.0849]], "relaxed_in": "r²SCAN", "starting_structure": "a calculated one from the Open Quantum Materials Database"}, "values": {"gap_slope_with_pressure_meV_per_GPa": 94.0, "gap_slope_with_log_volume_eV": -5.41, "least_direct_gap_slope_with_log_volume_eV": null, "hydrostatic_bulk_modulus_GPa": 57.6}, "ground_state": {"method": "r²SCAN", "program": "dft", "energy_above_hull_meV_per_atom": 66, "band_gap_eV": 6.15, "magnetic_order": "none"}, "notes_on_the_results": {"notes": ["With 2% less and more volume (steps of 0.02 in ln V), and the shape and atoms relaxed, the pressure changes by +1.18 and −1.12 GPa, which is a bulk modulus of 57.6 GPa. Each 1% of volume changes a by 0.59%, b by 0.17% and c by 0.14%, and the angles too.", "The r²SCAN gap changes by +108 meV when squeezed and by −109 meV when stretched, so dE/d ln V is −5.41 eV and dE/dP is 94.0 meV per GPa.", "The least direct gap changes by +57 meV when squeezed and by −125 meV when stretched. Those make no single slope. The squeezed side alone gives a dE/d ln V of −2.85 eV and the stretched side −6.26, and neither counts as a result.", "The remaining notes are on the crystal's structure and ground state.", "The crystal lies 66 meV per atom above another structure of this formula, a measured one (COD 2228584) in space group Pnma."]}, "run_times": {"this_property": ["r²SCAN relaxation in a fixed cell, 11 runs (11 atoms, 240 k-points): from 25 s (4 steps) to 81 s (8 steps) on 16 vCPUs (Intel Xeon), summing to 9.4 min.", "r²SCAN single point with band energies, 3 runs (11 atoms, 60 k-points): from 7 s to 12 s (both of those: bands at 106 k-points) on 16 vCPUs, summing to 28 s.", "Together these used 2.6 vCPU-hours."]}}